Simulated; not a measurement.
{"formula": "ScZrIn2", "space_group": "Cmmm", "property": "altermagnetism and spin splitting", "method": {"name": "r²SCAN", "program": "dft", "known_error": "Its classing of a given order agreed with a second analysis for all 137 antiferromagnets in our tests, so it is as sure as the calculated order and structure."}, "notes": ["The remaining notes are on the crystal's structure and ground state.", "r²SCAN can give a metal moments that are too large, or that the real one lacks, and can choose the wrong order."], "caution": "The crystal's structure or ground state is in some doubt; see the notes after the results.", "values": {"is_altermagnet": false, "largest_spin_moment_within_a_sphere_μB": 0.44}, "structure": {"cell": {"a": 6.345, "b": 8.845, "c": 3.15}, "sites": [["Sc", "2a", 0, 0, 0], ["Zr", "2b", 0.5, 0, 0], ["In", "4f", 0.25, 0.25, 0.5]], "relaxed_in": "r²SCAN", "starting_structure": "a calculated one from the Alexandria database"}, "ground_state": {"method": "r²SCAN", "program": "dft", "energy_above_hull_meV_per_atom": 10, "magnetic_order": "antiferromagnetic", "kind_of_order_is_decided_in_this_method": false}, "notes_on_the_results": {"notes": ["In the calculated order, spins are parallel out to 3.17 Å, and opposed in half of the Sc–Zr pairs at 4.42 Å and in none at 4.47 Å. The real crystal's pattern can be another.", "It isn't an altermagnet, since a translation takes one spin's atoms to the other's, which makes the two spins' bands the same at every k-point. None of the orders that were searched is one.", "The remaining notes are on the crystal's structure and ground state.", "Another structure of this formula, one from Alexandria in space group P4/mmm, lies 8 meV per atom below the crystal.", "The magnetic order is undecided, since the lowest states are too close to rank with confidence."]}}